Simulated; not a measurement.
{"material": "amorphous SiO₂/largely crystalline HfO₂ with an oxide layer of 75% Mg and 25% Sc", "family": "dipole layers between amorphous silica and largely crystalline hafnia", "design": {"dopant": "Mg", "codopant": "Sc", "share": 25}, "added_cations_1e14_per_cm2": {"Mg": 5.44, "Sc": 1.81}, "method": "Learned potentials made this structure. NEP89 quenched the two films, and PET-MAD relaxed them, and then, with every mass set to 25 u, melted the middle of the stack at 5000 K, held it at 3200 K for 4.5 ps, cooled it to 1400 K in 9 ps and then to 100 K, and relaxed it. r²SCAN at 500 eV (PAW, Γ point, dipole correction) then relaxed it for up to 12 steps, towards 0.12 eV/Å. Atoms tagged 0 stayed where the potentials put them, and those tagged 2 moved as one body. The undoped stacks' and crystalline oxides' values were calculated beforehand in the DFT code, with the same PAW files. A threshold shift is the vacuum step of a blank, which is the same stack with a layer of HfO₂, less this stack's.", "check_against_measurements": "This method missed its check: for six elements, differences between mean shifts were 0.32 V off, where 0.25 was allowed and predicting no change gives 0.44. That supports a large change's direction, and not its size. The other quantities are unchecked. Measured with Sc alone, in other stacks: −0.05 V for a whole film of its oxide, with fixed charge taken out (Adachi et al., ECS Transactions 11(4), 157, 2007).", "limits": "There is no silicon channel, gate metal or fixed charge, and the layer was put at the interface by hand. The potentials have no explicit long-range electrostatics. PET-MAD's energies favour large dipoles more than r²SCAN's do, so it probably exaggerates differences between layers. The slab's free faces can set its gap. The melt's height is fixed by an assumed volume for each oxide, which the added thickness mostly repeats.", "note": "This is one small glass. Its step scatters from glass to glass by 0.6 to 1.2 V, depending on the layer, so only the mean of many is a prediction. A state's shares are as the DFT code divides it among the atoms, and another division would give other shares.", "zero_of_the_shifts": "The blank only adds HfO₂ to HfO₂, which should shift nothing, yet its vacuum step lies 0.26 ± 0.05 V from that of the stack with no layer, for an unknown cause. So the zero of these shifts is unsure by about that much, and those from the blank were mostly more negative than the measured ones.", "threshold_shift_of_all_cells_V": {"mean": -0.385, "standard_error": 0.079, "cells": 128, "mean_from_the_stack_with_no_layer": -0.121}, "r2SCAN": {"vacuum_step_hafnia_less_silica_eV": -1.786, "slab_gap_eV": 4.072, "highest_filled_state_shares": {"Si": 0.04, "O": 0.96, "Hf": 0.0, "Mg": 0.01, "Sc": 0.0}, "lowest_empty_state_shares": {"Si": 0.0, "O": 0.39, "Hf": 0.61, "Mg": 0.0, "Sc": 0.0}, "threshold_shift_V": 0.825, "largest_force_left_eV_per_angstrom": 0.074, "dopants": {"Mg": {"effective_coordination_number": 4.54, "oxygen_bond_angstrom": 2.044, "share_of_its_oxygens_on_Si": 0.46, "share_of_its_oxygens_on_Hf": 0.65}, "Sc": {"effective_coordination_number": 3.98, "oxygen_bond_angstrom": 2.016, "share_of_its_oxygens_on_Si": 0.75, "share_of_its_oxygens_on_Hf": 0.38}}, "Si_O_Si_bridges": 40, "oxygens_on_one_Si": 16, "O_O_bonds": 0}, "structure_from_the_learned_potentials": {"cell_angstrom": [10.5, 10.5, 28.0], "elements": "Si O Si O O Si Si O Si O O O O Si O Si O O O O Si O Si O O Si Si Si O O O O Si O O Si O O O Si O O O Si O Si O O O O O O O Si Si O O O O O O O Si Si Si O Si O O Si O O Hf Hf Hf Hf Hf O O O Hf Hf O Hf Hf O O O O O O Hf O O O O O O Hf Hf O Hf O O O O O O Hf O O O Hf O Hf O Hf Hf O O O O O Hf O Hf O O O O O Hf Hf O Hf Hf O O O O O O O O O Mg Mg O O O O Sc Mg O O Sc Mg O Mg Mg O", "tags": "11110010100100000000010111100001010100101010001010110011000111111111001122212222211122112112121211111212111212122212112122121212122112212111212211111111111111111", "positions_angstrom": [[7.755, 5.043, 8.825], [5.004, 6.408, 14.0], [1.405, 0.738, 12.659], [8.992, 6.996, 14.439], [0.617, 8.298, 5.637], [5.634, 7.336, 8.318], [4.818, 7.369, 15.252], [6.863, 6.361, 8.767], [9.52, 8.127, 13.384], [8.092, 10.269, 7.714], [0.619, 5.64, 5.773], [4.881, 7.946, 9.631], [3.835, 1.949, 5.147], [0.667, 4.243, 6.603], [4.625, 6.351, 7.492], [8.202, 0.136, 6.119], [4.425, 3.103, 7.388], [7.179, 9.641, 5.307], [0.771, 4.534, 8.201], [8.822, 2.155, 8.348], [4.677, 1.736, 8.227], [5.219, 1.889, 11.877], [8.435, 2.931, 6.981], [2.394, 8.87, 9.501], [3.765, 8.631, 14.848], [3.653, 10.222, 14.406], [3.945, 1.231, 11.077], [1.352, 7.004, 6.233], [7.817, 1.752, 5.996], [5.42, 7.312, 5.146], [9.778, 3.491, 6.281], [9.214, 5.672, 8.688], [3.579, 0.453, 5.79], [8.719, 3.31, 12.672], [2.006, 3.444, 6.17], [3.662, 8.601, 10.528], [9.753, 10.49, 5.639], [1.272, 7.04, 7.866], [3.25, 7.791, 11.814], [5.799, 8.831, 5.712], [4.113, 10.14, 10.953], [2.869, 7.014, 5.684], [2.61, 1.669, 11.977], [7.788, 0.97, 8.762], [6.238, 1.427, 8.551], [0.658, 9.84, 6.135], [7.61, 4.276, 10.271], [2.009, 0.063, 5.58], [0.994, 5.752, 10.399], [0.725, 9.852, 7.744], [8.026, 0.455, 10.252], [6.117, 2.719, 14.2], [3.978, 0.544, 7.368], [3.627, 3.347, 5.993], [0.323, 5.957, 11.845], [10.344, 7.782, 9.498], [5.976, 8.555, 7.305], [4.214, 4.76, 5.394], [7.401, 4.099, 7.504], [1.151, 5.05, 12.866], [0.333, 7.49, 12.538], [3.88, 1.915, 9.63], [8.066, 4.553, 11.832], [0.265, 5.992, 8.961], [5.978, 1.38, 13.222], [0.848, 1.64, 13.916], [1.001, 8.598, 8.784], [6.854, 5.134, 12.743], [4.566, 9.791, 5.229], [4.319, 6.324, 5.889], [9.238, 5.677, 11.747], [6.41, 9.796, 17.235], [6.911, 4.422, 21.323], [9.498, 2.668, 22.421], [4.248, 9.671, 22.414], [2.67, 4.485, 16.7], [9.5, 9.668, 22.419], [8.351, 0.922, 22.847], [5.502, 6.169, 20.838], [2.78, 6.17, 21.034], [1.664, 4.422, 21.325], [5.249, 6.062, 18.693], [6.621, 4.426, 19.25], [0.351, 2.858, 18.753], [9.497, 6.167, 22.421], [5.542, 4.424, 22.798], [6.695, 7.944, 19.078], [9.578, 4.229, 18.305], [0.292, 7.923, 22.787], [4.279, 1.115, 18.541], [1.443, 6.004, 17.278], [1.664, 7.922, 21.318], [7.517, 0.927, 13.17], [8.35, 4.422, 22.849], [3.508, 9.451, 17.44], [0.291, 4.417, 22.795], [9.262, 6.729, 17.295], [1.476, 0.842, 19.164], [2.181, 7.925, 17.032], [2.672, 0.804, 17.393], [8.863, 1.348, 15.724], [6.913, 7.916, 21.319], [1.033, 10.02, 16.869], [2.777, 2.673, 21.037], [6.737, 0.974, 19.236], [3.913, 6.679, 16.47], [5.055, 0.157, 13.766], [0.253, 2.664, 20.839], [5.574, 2.71, 18.726], [8.032, 6.167, 21.027], [4.144, 7.69, 18.954], [5.498, 2.679, 20.838], [6.914, 0.921, 21.319], [2.777, 9.672, 21.026], [0.036, 9.861, 18.7], [5.54, 0.923, 22.786], [7.848, 0.796, 17.479], [5.098, 9.51, 18.743], [8.351, 7.914, 22.847], [6.596, 6.067, 17.251], [8.027, 2.673, 21.033], [3.101, 7.925, 22.844], [9.496, 1.217, 18.574], [4.248, 2.673, 22.424], [1.101, 8.09, 18.841], [1.662, 0.921, 21.32], [8.205, 8.413, 12.466], [3.101, 0.92, 22.845], [1.524, 4.384, 19.298], [0.25, 9.672, 20.834], [5.542, 7.922, 22.79], [7.524, 7.898, 17.182], [8.161, 2.826, 14.522], [3.1, 4.424, 22.854], [4.249, 6.172, 22.423], [10.246, 5.972, 15.722], [5.5, 9.667, 20.831], [1.852, 2.684, 17.251], [6.348, 7.916, 15.436], [8.63, 4.455, 15.52], [0.257, 6.166, 20.84], [1.2, 7.499, 15.274], [0.291, 0.916, 22.793], [8.024, 9.668, 21.037], [9.938, 9.546, 13.965], [10.481, 0.301, 15.266], [7.86, 4.512, 17.441], [6.891, 2.635, 17.194], [8.91, 9.416, 17.598], [3.237, 0.83, 15.472], [0.908, 4.32, 15.477], [1.744, 3.538, 13.905], [2.14, 7.944, 13.385], [2.331, 10.029, 13.4], [3.461, 4.047, 14.88], [8.774, 10.397, 11.92], [7.0, 6.984, 13.521], [0.272, 0.249, 11.674], [0.145, 5.945, 18.83], [5.204, 4.499, 13.841], [4.266, 4.284, 18.055]]}, "structure_after_r2SCAN": {"cell_angstrom": [10.5, 10.5, 28.0], "elements": "Si O Si O O Si Si O Si O O O O Si O Si O O O O Si O Si O O Si Si Si O O O O Si O O Si O O O Si O O O Si O Si O O O O O O O Si Si O O O O O O O Si Si Si O Si O O Si O O Hf Hf Hf Hf Hf O O O Hf Hf O Hf Hf O O O O O O Hf O O O O O O Hf Hf O Hf O O O O O O Hf O O O Hf O Hf O Hf Hf O O O O O Hf O Hf O O O O O Hf Hf O Hf Hf O O O O O O O O O Mg Mg O O O O Sc Mg O O Sc Mg O Mg Mg O", "tags": "11110010100100000000010111100001010100101010001010110011000111111111001122212222211122112112121211111212111212122212112122121212122112212111212211111111111111111", "positions_angstrom": [[7.773, 5.053, 8.801], [5.091, 6.223, 13.782], [1.483, 0.613, 12.556], [9.084, 6.888, 14.43], [0.617, 8.298, 5.637], [5.634, 7.336, 8.318], [4.933, 7.183, 15.035], [6.863, 6.361, 8.767], [9.587, 7.973, 13.317], [8.092, 10.269, 7.714], [0.619, 5.64, 5.773], [4.917, 7.942, 9.626], [3.835, 1.949, 5.147], [0.667, 4.243, 6.603], [4.625, 6.351, 7.492], [8.202, 0.136, 6.119], [4.425, 3.103, 7.388], [7.179, 9.641, 5.307], [0.771, 4.534, 8.201], [8.822, 2.155, 8.348], [4.677, 1.736, 8.227], [5.303, 1.806, 11.834], [8.435, 2.931, 6.981], [2.435, 8.853, 9.436], [3.864, 8.45, 14.676], [3.78, 10.042, 14.224], [4.006, 1.191, 11.041], [1.352, 7.004, 6.233], [7.817, 1.752, 5.996], [5.42, 7.312, 5.146], [9.778, 3.491, 6.281], [9.226, 5.703, 8.672], [3.579, 0.453, 5.79], [8.835, 3.068, 12.501], [2.006, 3.444, 6.17], [3.676, 8.571, 10.481], [9.753, 10.49, 5.639], [1.272, 7.04, 7.866], [3.272, 7.712, 11.73], [5.799, 8.831, 5.712], [4.131, 10.105, 10.905], [2.869, 7.014, 5.684], [2.683, 1.618, 11.964], [7.788, 0.97, 8.762], [6.238, 1.427, 8.551], [0.658, 9.84, 6.135], [7.654, 4.218, 10.207], [2.009, 0.063, 5.58], [1.065, 5.726, 10.349], [0.725, 9.852, 7.744], [8.042, 0.423, 10.238], [6.251, 2.508, 14.135], [3.978, 0.544, 7.368], [3.627, 3.347, 5.993], [0.412, 5.811, 11.801], [10.371, 7.793, 9.526], [5.976, 8.555, 7.305], [4.214, 4.76, 5.394], [7.401, 4.099, 7.504], [1.269, 4.907, 12.796], [0.391, 7.329, 12.49], [3.887, 1.921, 9.629], [8.182, 4.359, 11.75], [0.281, 5.994, 8.95], [6.098, 1.202, 13.124], [0.924, 1.493, 13.817], [1.013, 8.598, 8.779], [7.008, 4.901, 12.725], [4.566, 9.791, 5.229], [4.319, 6.324, 5.889], [9.339, 5.496, 11.724], [6.65, 9.577, 17.008], [7.163, 4.209, 21.098], [9.751, 2.456, 22.197], [4.5, 9.458, 22.19], [2.857, 4.285, 16.547], [9.753, 9.456, 22.194], [8.604, 0.709, 22.622], [5.754, 5.957, 20.614], [3.033, 5.958, 20.81], [1.917, 4.209, 21.101], [5.503, 5.856, 18.475], [6.872, 4.216, 19.026], [0.588, 2.63, 18.536], [9.75, 5.955, 22.196], [5.794, 4.212, 22.573], [6.964, 7.717, 18.839], [9.811, 3.987, 18.078], [0.544, 7.711, 22.563], [4.522, 0.904, 18.334], [1.636, 5.819, 17.093], [1.917, 7.709, 21.093], [7.631, 0.735, 13.069], [8.603, 4.209, 22.625], [3.74, 9.24, 17.246], [0.544, 4.204, 22.571], [9.476, 6.494, 17.166], [1.712, 0.622, 18.959], [2.379, 7.732, 16.828], [2.907, 0.587, 17.206], [9.052, 1.164, 15.55], [7.166, 7.704, 21.095], [1.262, 9.811, 16.671], [3.03, 2.461, 20.813], [6.976, 0.76, 19.02], [4.08, 6.477, 16.268], [5.193, -0.071, 13.578], [0.505, 2.451, 20.615], [5.802, 2.506, 18.5], [8.284, 5.955, 20.803], [4.42, 7.484, 18.754], [5.751, 2.467, 20.614], [7.167, 0.709, 21.095], [3.03, 9.46, 20.802], [0.262, 9.646, 18.488], [5.793, 0.71, 22.562], [8.077, 0.572, 17.276], [5.348, 9.305, 18.52], [8.604, 7.702, 22.622], [6.814, 5.853, 16.999], [8.279, 2.46, 20.808], [3.354, 7.712, 22.62], [9.735, 0.992, 18.366], [4.501, 2.46, 22.2], [1.355, 7.899, 18.658], [1.914, 0.708, 21.096], [8.284, 8.225, 12.377], [3.353, 0.707, 22.621], [1.768, 4.166, 19.068], [0.502, 9.46, 20.609], [5.794, 7.709, 22.566], [7.751, 7.675, 16.918], [8.307, 2.624, 14.375], [3.353, 4.212, 22.63], [4.502, 5.959, 22.199], [10.433, 5.751, 15.575], [5.753, 9.454, 20.607], [2.076, 2.456, 17.056], [6.459, 7.722, 15.227], [8.848, 4.254, 15.331], [0.509, 5.954, 20.616], [1.344, 7.318, 15.109], [0.544, 0.704, 22.569], [8.276, 9.456, 20.813], [10.025, 9.417, 13.81], [10.657, 0.117, 15.125], [8.078, 4.295, 17.253], [7.111, 2.422, 16.982], [9.146, 9.196, 17.372], [3.437, 0.678, 15.283], [1.113, 4.112, 15.339], [1.925, 3.343, 13.749], [2.191, 7.812, 13.289], [2.414, 9.901, 13.276], [3.636, 3.843, 14.726], [8.883, 10.224, 11.805], [7.108, 6.798, 13.374], [0.38, 0.136, 11.535], [0.355, 5.709, 18.631], [5.337, 4.291, 13.702], [4.503, 4.075, 17.857]]}, "run_times": ["melt and quench of 2 cells with the learned potential PET-MAD, 64 runs (161 atoms): 1,972 to 5,791 s each on 4 vCPUs (AMD EPYC, Intel Xeon).", "r²SCAN relaxation, 128 runs (161 atoms): 85 to 767 s each on 16 vCPUs (AMD EPYC, Intel Xeon).", "HSE06 single point, 4 runs (161 atoms): 411 to 1,130 s each on 16 vCPUs (AMD EPYC, Intel Xeon)."]}